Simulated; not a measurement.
{"formula": "LiMgVO4", "space_group": "Cmcm", "property": "the electronic and static permittivities, Born charges and optical vibrations at Γ", "method": {"name": "the dielectric response, starting from the crystal as relaxed in r²SCAN", "program": "our DFT code", "run_in": "r²SCAN", "as_run": ["Our DFT code calculated the response to a field and the vibrations at Γ by perturbation theory in r²SCAN, for the relaxed crystal."], "by_quantity": ["birefringence: r²SCAN, of the electrons alone, at long wavelengths; in size", "refractive index: r²SCAN, of the electrons alone, at long wavelengths"], "in_general": "Perturbation theory gives the electronic permittivity and, except in most magnets, the Born charges. Where it can't take the ground state's functional, another stands in. Harmonic vibrations give the ions' part. Against measurements, r²SCAN's electronic permittivity was typically 5% off (HSE06's 2%), at worst 31% high or 66% low, and the top frequency 3%. Across 120 crystals, r²SCAN's static permittivity was typically 4% off below 20, and 21% above. Our DFT code gives the electrons' response and force constants. A repeat uses VASP. Our own scripts take slopes where runs give only forces or Berry phases, impose symmetry and sum rules, find the modes, and apply Gonze and Lee's formulas."}, "notes": ["Our DFT code calculated the response to a field and the vibrations at Γ by perturbation theory in r²SCAN, for the relaxed crystal."], "values": {"electronic_permittivity": 3.41, "static_permittivity": 8.9, "refractive_index": 1.847, "birefringence": 0.021, "lowest_optical_vibration_at_Γ_in_cm⁻¹": 116, "highest_vibration_at_Γ_without_the_longitudinal_shift_in_cm⁻¹": 919, "highest_vibration_at_Γ_with_the_longitudinal_shift_in_cm⁻¹": 985}, "structure": {"cell": {"a": 5.624, "b": 8.571, "c": 6.216}, "sites": [["Li", "4c", 0, 0.3376, 0.25], ["Mg", "4a", 0, 0, 0], ["V", "4c", 0, 0.6455, 0.25], ["O", "8f", 0, 0.241, 0.5298], ["O", "8g", 0.2448, 0.5199, 0.25]], "relaxed_in": "r²SCAN", "starting_structure": "a measured one from the Crystallography Open Database"}, "notes_on_the_results": {"notes": ["Electronic permittivity ε∞, with the ions held: 3.39 along a, 3.46 along b and 3.38 along c, with a mean of 3.41. Well below the gap and above the vibrations, the mean gives a refractive index of 1.847, and the birefringence is 0.021.", "Born charges in e, as means over directions: Li +1.09 (principal values +0.86, +1.10 and +1.30), Mg +2.49 (principal values +2.07, +2.56 and +2.83), V +3.34, O1 −1.66 (principal values −2.94, −1.09 and −0.94), O2 −1.80 (principal values −3.07, −1.19 and −1.15).", "Static permittivity, with the ions free and the cell held: 11.5 along a, 8.17 along b and 7.06 along c, with a mean of 8.92. Of the 5.51 that the ions add to the mean, 1.33 comes from the vibration at 193 cm⁻¹ (kinetic energy 53% O and 40% Li), 0.89 from that at 327 cm⁻¹ (64% Mg and 25% O) and 0.88 from that at 318 cm⁻¹ (67% Mg, 23% O and 10% V). The polar vibrations' mean frequency, weighted by what each adds and taken over inverse squares, is 286 cm⁻¹.", "Optical vibrations at Γ, without the longitudinal shift, run from 116 to 919 cm⁻¹, and number 39. The lowest one's kinetic energy is 46% O, 44% V and 11% Li, and the highest one's 85% O and 14% V. With the field that a long polar wave brings, the highest frequency in any direction is 985 cm⁻¹, and that vibration's kinetic energy is 74% O and 24% V."]}, "run_times": {"this_calculation": ["Our DFT code, r²SCAN DFPT Γ-point phonons, permittivity and Born charges with their ground state (14 atoms, 60 k-points, further k-points of its own for the field's response): 40 s on 16 vCPUs (AMD EPYC)."]}}